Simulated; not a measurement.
{"material": "amorphous SiO₂/largely crystalline HfO₂ with an oxide layer of 75% Po and 25% Lu", "family": "dipole layers between amorphous silica and largely crystalline hafnia", "design": {"dopant": "Lu", "codopant": "Po", "share": 75}, "added_cations_1e14_per_cm2": {"Lu": 1.81, "Po": 5.44}, "method": "Learned potentials made this structure. NEP89 quenched the two films, and PET-MAD relaxed them, and then, with every mass set to 25 u, melted the middle of the stack at 5000 K, held it at 3200 K for 4.5 ps, cooled it to 1400 K in 9 ps and then to 100 K, and relaxed it. r²SCAN at 500 eV (PAW, Γ point, dipole correction) then relaxed it for up to 12 steps, towards 0.12 eV/Å. Atoms tagged 0 stayed where the potentials put them, and those tagged 2 moved as one body. The undoped stacks' and crystalline oxides' values were calculated beforehand in the DFT code, with the same PAW files. A threshold shift is the vacuum step of a blank, which is the same stack with a layer of HfO₂, less this stack's.", "check_against_measurements": "This method missed its check: for six elements, differences between mean shifts were 0.32 V off, where 0.25 was allowed and predicting no change gives 0.44. That supports a large change's direction, and not its size. The other quantities are unchecked. No measured shift was compared for Lu. No measured shift was compared for Po.", "limits": "There is no silicon channel, gate metal or fixed charge, and the layer was put at the interface by hand. The potentials have no explicit long-range electrostatics. PET-MAD's energies favour large dipoles more than r²SCAN's do, so it probably exaggerates differences between layers. The slab's free faces can set its gap. The melt's height is fixed by an assumed volume for each oxide, which the added thickness mostly repeats.", "note": "This is one small glass. Its step scatters from glass to glass by 0.6 to 1.2 V, depending on the layer, so only the mean of many is a prediction. A state's shares are as the DFT code divides it among the atoms, and another division would give other shares.", "zero_of_the_shifts": "The blank only adds HfO₂ to HfO₂, which should shift nothing, yet its vacuum step lies 0.26 ± 0.05 V from that of the stack with no layer, for an unknown cause. So the zero of these shifts is unsure by about that much, and those from the blank were mostly more negative than the measured ones.", "threshold_shift_of_all_cells_V": {"mean": -0.796, "standard_error": 0.071, "cells": 125, "mean_from_the_stack_with_no_layer": -0.527}, "r2SCAN": {"vacuum_step_hafnia_less_silica_eV": -1.274, "slab_gap_eV": 3.75, "highest_filled_state_shares": {"Si": 0.03, "O": 0.89, "Hf": 0.0, "Po": 0.0, "Lu": 0.07}, "lowest_empty_state_shares": {"Si": 0.01, "O": 0.45, "Hf": 0.04, "Po": 0.49, "Lu": 0.0}, "threshold_shift_V": -0.578, "largest_force_left_eV_per_angstrom": 0.994, "dopants": {"Lu": {"effective_coordination_number": 5.67, "oxygen_bond_angstrom": 2.18, "share_of_its_oxygens_on_Si": 0.33, "share_of_its_oxygens_on_Hf": 0.67}, "Po": {"effective_coordination_number": 3.93, "oxygen_bond_angstrom": 2.097, "share_of_its_oxygens_on_Si": 0.27, "share_of_its_oxygens_on_Hf": 0.59}}, "Si_O_Si_bridges": 42, "oxygens_on_one_Si": 12, "O_O_bonds": 0}, "structure_from_the_learned_potentials": {"cell_angstrom": [10.5, 10.5, 30.0], "elements": "Si Si Si O O O O O Si O O O O O O O O O Si O Si O O O Si O O O O O Si O Si O O Si Si O Si Si Si O O O Si O O O Si O O Si O Si Si O O O O O O O O Si O O O Si Si O Si Si Hf O O Hf Hf O Hf O O O O O O Hf O Hf O Hf Hf O O Hf Hf O O O O Hf O O Hf O O O O Hf Hf Hf O Hf O O O O O Hf O O O O O Hf O Hf Hf O Hf O O O Hf O Hf O O O O O Hf O O O O Po Po O O Po O O O O Lu O Po Po O O O Po O O O Lu O", "tags": "10100011001001011011010010101011010110001111011001101101000110010101100012212221222112122222121212221112112111221111212111212122111122222121112111111111111111111111111", "positions_angstrom": [[5.109, 9.493, 10.565], [5.356, 6.507, 6.106], [5.618, 1.481, 9.388], [4.18, 5.397, 5.946], [1.628, 4.806, 5.874], [1.114, 8.47, 8.041], [5.328, 1.949, 10.936], [5.427, 6.699, 12.419], [8.049, 5.33, 6.318], [6.78, 2.412, 8.771], [10.15, 0.529, 12.619], [6.089, 2.103, 6.254], [2.906, 4.525, 8.17], [1.926, 1.831, 13.18], [0.042, 10.028, 6.242], [2.729, 7.115, 17.034], [1.764, 9.028, 15.322], [6.75, 5.894, 5.513], [2.933, 5.592, 9.381], [5.389, 10.029, 12.095], [1.043, 8.726, 6.448], [5.535, 8.025, 10.021], [2.514, 9.02, 5.889], [9.442, 9.755, 8.574], [0.396, 1.85, 9.743], [4.476, 9.098, 7.793], [3.496, 9.536, 10.391], [7.927, 3.803, 6.827], [2.024, 9.756, 12.56], [8.487, 1.21, 7.024], [0.416, 4.652, 10.714], [1.354, 0.941, 10.675], [0.017, 8.71, 9.198], [3.443, 4.877, 12.735], [3.513, 2.834, 6.233], [1.289, 0.689, 12.313], [8.998, 1.49, 11.993], [0.571, 7.324, 5.788], [4.574, 1.642, 6.606], [4.758, 7.742, 8.627], [5.613, 2.651, 14.982], [9.403, 1.808, 10.449], [6.035, 10.437, 9.633], [5.588, 1.77, 13.592], [0.358, 5.767, 6.227], [0.915, 3.349, 9.881], [0.901, 8.767, 10.546], [5.62, 6.753, 7.689], [9.351, 6.058, 8.753], [1.531, 5.73, 10.191], [9.432, 5.05, 10.044], [4.083, 9.208, 6.212], [4.173, 5.375, 10.394], [4.036, 6.057, 11.886], [9.804, 0.37, 7.446], [9.511, 7.479, 9.5], [4.896, 7.964, 5.487], [0.142, 5.61, 7.848], [4.504, 1.344, 8.211], [7.545, 0.805, 12.023], [0.278, 3.309, 15.606], [0.369, 1.413, 8.15], [4.37, 0.25, 5.788], [0.649, 4.236, 16.887], [9.456, 5.36, 5.492], [10.185, 7.125, 14.119], [3.315, 7.041, 8.793], [2.355, 8.787, 11.302], [5.958, 1.095, 12.199], [8.207, 6.273, 7.639], [3.06, 4.377, 6.546], [7.349, 2.369, 7.235], [1.048, 7.171, 15.684], [9.846, 5.231, 24.456], [6.349, 8.038, 24.512], [8.129, 10.167, 20.341], [1.099, 9.189, 24.081], [9.848, 10.481, 24.458], [8.096, 3.938, 24.085], [1.806, 9.422, 18.448], [1.098, 7.719, 22.69], [1.096, 5.194, 22.498], [2.846, 5.231, 24.452], [4.934, 0.988, 18.799], [8.101, 1.107, 18.933], [2.848, 1.355, 22.982], [2.329, 5.652, 15.037], [8.099, 9.188, 24.085], [6.344, 2.788, 24.513], [6.346, 1.352, 22.987], [1.097, 3.939, 24.08], [8.095, 2.467, 22.699], [6.385, 3.792, 20.695], [2.848, 6.605, 22.982], [8.058, 5.013, 20.368], [4.606, 10.444, 22.5], [4.639, 6.47, 18.839], [2.848, 8.041, 24.508], [4.603, 5.195, 22.5], [4.598, 3.939, 24.082], [2.552, 3.867, 20.085], [2.779, 6.319, 20.815], [1.209, 10.332, 20.307], [8.098, 7.718, 22.696], [4.708, 8.992, 18.612], [7.389, 8.261, 13.93], [8.096, 5.192, 22.502], [6.334, 7.641, 19.222], [9.641, 7.608, 18.798], [4.819, 10.489, 16.973], [4.6, 7.719, 22.694], [9.845, 1.353, 22.985], [10.01, 9.112, 20.145], [9.815, 3.825, 20.77], [2.888, 9.042, 20.59], [6.404, 6.382, 20.837], [8.097, 10.442, 22.503], [6.438, 2.423, 19.262], [6.347, 5.229, 24.459], [9.841, 1.036, 20.895], [10.345, 8.324, 17.022], [8.051, 3.603, 18.806], [1.096, 10.444, 22.498], [9.679, 2.418, 19.351], [9.85, 8.04, 24.508], [4.604, 10.214, 20.401], [4.601, 9.189, 24.083], [1.095, 2.468, 22.691], [0.946, 5.171, 20.36], [2.301, 3.976, 17.123], [6.371, 1.094, 20.864], [9.714, 6.38, 20.784], [6.349, 6.602, 22.986], [4.598, 2.469, 22.693], [9.846, 6.604, 22.984], [6.348, 10.479, 24.461], [2.849, 10.481, 24.451], [6.968, 3.606, 14.99], [2.845, 2.791, 24.506], [0.024, 5.697, 16.634], [2.905, 7.619, 19.047], [2.912, 1.101, 20.731], [9.848, 2.79, 24.51], [1.025, 6.715, 19.046], [5.645, 9.171, 15.859], [3.944, 5.417, 16.318], [8.801, 4.216, 14.3], [5.726, 1.637, 16.248], [4.261, 3.55, 15.069], [2.961, 2.51, 18.615], [0.259, 3.934, 18.454], [7.983, 6.365, 18.785], [6.319, 9.057, 20.678], [8.774, 2.808, 12.906], [4.554, 4.973, 20.367], [2.982, 0.6, 16.633], [8.785, 7.415, 12.743], [5.324, 8.099, 14.074], [5.366, 6.465, 15.242], [0.432, 4.503, 12.318], [7.929, 8.866, 18.742], [1.049, 10.257, 16.714], [0.824, 1.277, 18.827], [2.973, 7.391, 11.829], [8.045, 5.561, 12.902], [2.055, 3.827, 13.719], [4.785, 3.571, 18.61]]}, "structure_after_r2SCAN": {"cell_angstrom": [10.5, 10.5, 30.0], "elements": "Si Si Si O O O O O Si O O O O O O O O O Si O Si O O O Si O O O O O Si O Si O O Si Si O Si Si Si O O O Si O O O Si O O Si O Si Si O O O O O O O O Si O O O Si Si O Si Si Hf O O Hf Hf O Hf O O O O O O Hf O Hf O Hf Hf O O Hf Hf O O O O Hf O O Hf O O O O Hf Hf Hf O Hf O O O O O Hf O O O O O Hf O Hf Hf O Hf O O O Hf O Hf O O O O O Hf O O O O Po Po O O Po O O O O Lu O Po Po O O O Po O O O Lu O", "tags": "10100011001001011011010010101011010110001111011001101101000110010101100012212221222112122222121212221112112111221111212111212122111122222121112111111111111111111111111", "positions_angstrom": [[5.097, 9.498, 10.569], [5.356, 6.507, 6.106], [5.612, 1.481, 9.396], [4.18, 5.397, 5.946], [1.628, 4.806, 5.874], [1.114, 8.47, 8.041], [5.252, 1.913, 10.949], [5.426, 6.843, 12.392], [8.049, 5.33, 6.318], [6.78, 2.412, 8.771], [10.079, 0.394, 12.603], [6.089, 2.103, 6.254], [2.906, 4.525, 8.17], [1.772, 1.833, 13.228], [0.042, 10.028, 6.242], [1.874, 6.975, 17.004], [0.921, 8.875, 15.234], [6.75, 5.894, 5.513], [2.921, 5.594, 9.367], [5.354, 9.962, 12.122], [1.043, 8.726, 6.448], [5.514, 8.023, 10.028], [2.514, 9.02, 5.889], [9.442, 9.755, 8.574], [0.327, 1.848, 9.761], [4.476, 9.098, 7.793], [3.493, 9.598, 10.358], [7.927, 3.803, 6.827], [2.049, 9.783, 12.567], [8.487, 1.21, 7.024], [0.379, 4.652, 10.639], [1.297, 0.966, 10.708], [0.017, 8.71, 9.198], [3.528, 5.079, 12.857], [3.513, 2.834, 6.233], [1.201, 0.668, 12.341], [8.946, 1.454, 12.091], [0.571, 7.324, 5.788], [4.574, 1.642, 6.606], [4.758, 7.742, 8.627], [5.076, 2.516, 15.046], [9.355, 1.825, 10.54], [6.049, 10.44, 9.658], [5.262, 1.652, 13.64], [0.358, 5.767, 6.227], [0.847, 3.35, 9.792], [0.909, 8.796, 10.533], [5.62, 6.753, 7.689], [9.351, 6.058, 8.753], [1.517, 5.728, 10.147], [9.379, 5.044, 10.022], [4.083, 9.208, 6.212], [4.158, 5.363, 10.403], [4.06, 6.134, 11.835], [9.804, 0.37, 7.446], [9.522, 7.477, 9.492], [4.896, 7.964, 5.487], [0.142, 5.61, 7.848], [4.504, 1.344, 8.211], [7.432, 0.881, 12.123], [-1.048, 2.785, 16.285], [0.369, 1.413, 8.15], [4.37, 0.25, 5.788], [-0.23, 3.97, 17.008], [9.456, 5.36, 5.492], [9.415, 6.902, 13.994], [3.315, 7.041, 8.793], [2.352, 8.854, 11.271], [5.83, 1.066, 12.254], [8.207, 6.273, 7.639], [3.06, 4.377, 6.546], [7.349, 2.369, 7.235], [0.177, 7.0, 15.537], [8.95, 5.204, 24.412], [5.453, 8.011, 24.468], [7.227, 10.146, 20.306], [0.204, 9.162, 24.036], [8.952, 10.454, 24.413], [7.201, 3.911, 24.041], [0.866, 9.308, 18.429], [0.202, 7.692, 22.646], [0.2, 5.168, 22.454], [1.951, 5.204, 24.408], [4.001, 0.952, 18.79], [7.229, 1.064, 18.879], [1.952, 1.328, 22.938], [1.656, 5.57, 14.895], [7.204, 9.161, 24.041], [5.449, 2.761, 24.468], [5.451, 1.325, 22.943], [0.201, 3.912, 24.036], [7.199, 2.44, 22.654], [5.524, 3.737, 20.632], [1.953, 6.578, 22.938], [7.19, 4.959, 20.331], [3.71, 10.417, 22.455], [3.772, 6.406, 18.758], [1.953, 8.014, 24.463], [3.707, 5.168, 22.456], [3.702, 3.912, 24.038], [1.713, 3.814, 20.096], [1.908, 6.297, 20.753], [0.306, 10.296, 20.277], [7.202, 7.691, 22.652], [3.811, 8.951, 18.553], [6.812, 7.938, 14.298], [7.201, 5.165, 22.458], [5.473, 7.587, 19.171], [8.765, 7.571, 18.779], [3.958, 10.443, 16.988], [3.704, 7.692, 22.65], [8.95, 1.326, 22.941], [9.121, 9.086, 20.107], [8.901, 3.762, 20.765], [2.003, 9.007, 20.553], [5.525, 6.344, 20.778], [7.201, 10.416, 22.458], [5.571, 2.39, 19.18], [5.451, 5.202, 24.415], [8.946, 1.009, 20.837], [9.504, 8.108, 16.931], [7.198, 3.575, 18.751], [0.2, 10.417, 22.454], [8.81, 2.384, 19.292], [8.955, 8.014, 24.464], [3.726, 10.164, 20.388], [3.706, 9.162, 24.039], [0.2, 2.441, 22.647], [0.071, 5.112, 20.327], [1.407, 3.721, 16.981], [5.486, 1.049, 20.8], [8.837, 6.345, 20.718], [5.453, 6.576, 22.942], [3.702, 2.442, 22.649], [8.951, 6.577, 22.94], [5.452, 10.452, 24.417], [1.953, 10.454, 24.407], [6.481, 3.36, 15.216], [1.95, 2.764, 24.462], [-0.748, 5.368, 16.379], [2.008, 7.557, 19.026], [2.022, 1.067, 20.678], [8.952, 2.764, 24.465], [0.143, 6.638, 18.977], [4.916, 9.198, 15.875], [3.105, 5.375, 16.374], [8.311, 3.966, 14.599], [4.992, 1.533, 16.344], [3.766, 3.457, 15.033], [2.081, 2.401, 18.664], [-0.497, 4.017, 18.626], [7.119, 6.319, 18.729], [5.424, 9.003, 20.622], [8.883, 2.663, 13.192], [3.692, 4.912, 20.327], [2.098, 0.449, 16.65], [7.794, 7.013, 12.751], [4.791, 8.024, 14.259], [4.624, 6.475, 15.474], [0.427, 4.489, 12.208], [7.054, 8.829, 18.708], [0.192, 10.078, 16.626], [-0.029, 1.239, 18.784], [3.017, 7.458, 11.771], [7.426, 5.092, 13.064], [2.018, 3.895, 13.513], [3.887, 3.506, 18.57]]}, "run_times": ["melt and quench of 2 cells with the learned potential PET-MAD, 64 runs (167 atoms): 2,198 to 5,566 s each on 4 vCPUs (AMD EPYC, Intel Xeon).", "r²SCAN relaxation, 126 runs (167 atoms): 464 to 2,508 s each on 16 vCPUs (AMD EPYC, Intel Xeon).", "HSE06 single point, 4 runs (167 atoms): 649 to 1,400 s each on 16 vCPUs (AMD EPYC, Intel Xeon)."]}